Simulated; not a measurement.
{"formula": "Ca2HfZrO6", "space_group": "P2_1/c", "property": "point defect", "of": {"defect": "Er on Ca's site"}, "method": {"name": "HSE06 supercell at one k-point, with the atoms held where r²SCAN left them after a search in PBEsol, and corrected for its size, with the 4f electrons of Er held in the core, as many as Er³⁺ has", "program": "VASP 6.6.1, with our DFT code for the band gap and the permittivities, and pydefect 0.10.1 for the correction", "known_error": "This sort of defect wasn't checked systematically, but donors' levels deeper than 0.1 eV were 0.3 eV from measured ones on average, and anion vacancies' 0.5 eV; any level at which the 4f shell of Er gains or loses an electron is missing, and so is any charge that needs one."}, "notes": ["Charges from +1 to −1 were calculated, in a supercell of 80 atoms whose images lie 11.1 Å apart. There, at one mean-value k-point, away from Γ, VASP relaxed ten defect structures with PBEsol, and then, with r²SCAN, the best at each charge that the defect held. A relaxation stops, often at its first step in the second functional, once it is predicted to gain under 4 meV more in the first or 8 meV in the second, and that gain is counted. One that runs out of steps may have up to 50 meV left. The size correction (after Kumagai and Oba) uses a static permittivity of 27 to 45 by axis.", "The remaining notes are on the crystal's structure and ground state.", "The gap in r²SCAN is typically 20 to 30% too narrow, by our tests."], "caution": "Some of these results are doubtful; see the notes after them.", "values": {"stable_charges": null, "transition_levels": null}, "structure": {"cell": {"a": 5.567, "b": 5.753, "c": 9.737, "beta": 124.85}, "sites": [["Ca", "4e", 0.2367, 0.051, 0.7501], ["Hf", "2a", 0, 0, 0], ["Zr", "2d", 0.5, 0, 0.5], ["O", "4e", 0.1407, 0.2016, 0.4436], ["O", "4e", 0.2449, 0.6998, 0.444], ["O", "4e", 0.3549, 0.0401, 0.2489]], "relaxed_in": "r²SCAN", "starting_structure": "a calculated one from the Alexandria database"}, "ground_state": {"method": "r²SCAN", "program": "our DFT code", "energy_above_hull_meV_per_atom": 0, "magnetic_order": "none"}, "notes_on_the_results": {"notes": ["VASP then ran HSE06 on two of the defect's structures and on the perfect cell, with the atoms held. Those are the states that were stable in r²SCAN or might become so, and the hybrid hasn't tested any other charge. The valence-band top is the perfect cell's highest level, moved by r²SCAN's step from its k-point to the true top, and the gap of 5.9 eV is HSE06's by our DFT code. These values leave out spin–orbit coupling, which narrows the ground state's gap by 0.03 eV.", "Its levels in HSE06 aren't settled, since not every run finished soundly.", "Counting from the valence-band top, the study from r²SCAN's energies, in the same gap, has (+1/0) at 5.50 eV. That study's energy at a charge of 0 isn't plain r²SCAN's, whose self-interaction tends to spread a carrier. The trapped electron's energy is taken from its orbital, as calculated in the same structure without that carrier.", "These further numbers aren't settled. HSE06 has only a state at a charge of +1, and so no level."]}, "run_times": {"this_property": ["Our DFT code, r²SCAN single point (20 atoms, 36 k-points): 16 s on 4 vCPUs (Intel Xeon).", "Our DFT code, HSE06 single point with band energies (20 atoms, 24 k-points, bands at 3 k-points): 71 s on 16 vCPUs (AMD EPYC).", "Our DFT code, r²SCAN single point with band energies (20 atoms, 72 k-points, bands at 4 k-points): 28 s on 4 vCPUs (Intel Xeon).", "Our DFT code, r²SCAN DFPT Γ-point phonons, permittivity and Born charges with their ground state (20 atoms, 36 k-points, further k-points of its own for the field's response): 61 s on 16 vCPUs (AMD EPYC).", "pydefect, finite-size charge corrections, 17 runs: 1 to 3 s each on 4 vCPUs (AMD EPYC), summing to 34 s.", "Its runs, timed or not, include those on the perfect crystal, and the semilocal search for the defect's structures."]}}